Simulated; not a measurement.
{"formula": "TiGa2Al", "space_group": "I4/mmm", "property": "orbital make-up of the electronic states", "method": {"name": "r²SCAN, with Löwdin's projections of the states", "program": "our DFT code", "known_error": "In our tests on 61 crystals, our DFT code and VASP agreed within 0.05 eV on a centre and 1 point on a share nine times in ten, but another choice of orbitals often changes a share by 10 to 60% of itself, and typically moves a centre by 0.1 eV, or by 0.3 for an early metal's d and 0.7 for a metal's p."}, "notes": ["Our DFT code projects the states on free atoms' orbitals, made orthogonal by Löwdin's method, and our own script averages over energy, so counts and shares are approximate.", "A shell's centre is the mean energy of the middle 80% of its filled states, over all its element's atoms, and its marks are the means around their 10% and 90% points. Its count includes its share of the bonds, so a formally empty shell has one too.", "Energies are from the Fermi level, and states are counted down to −17 eV. A shell may have gaps between its marks, so its centre is a mean and needn't be a level. Weight in a distant band can pull a mark far out, and the centre too.", "Densities of states are of both spins, and are converged to about 5%, except beside narrow peaks and in dips. Those at the Fermi level are averaged over about 0.1 eV, so beside a steep edge they take in its tail.", "The rest of the states lies in shells that aren't named, such as most elements' outer s, or in no orbital, as between the atoms. Most metals' empty p shells aren't projected on, so their neighbours' counts and shares take in part of that weight."], "values": {"filled_shells": {"Ti 3d": {"electrons_per_atom": 3.1, "centre_eV": -1.58, "lower_mark_eV": -4.9, "upper_mark_eV": -0.3}, "Ga 4s": {"electrons_per_atom": 1.0, "centre_eV": -6.73, "lower_mark_eV": -10.5, "upper_mark_eV": -2.6}, "Ga 4p": {"electrons_per_atom": 2.3, "centre_eV": -3.83, "lower_mark_eV": -8.6, "upper_mark_eV": -0.9}, "Al 3p": {"electrons_per_atom": 1.9, "centre_eV": -4.15, "lower_mark_eV": -9.2, "upper_mark_eV": -1.1}}, "states_at_the_fermi_level_per_eV_per_atom": 0.36, "mean_states_per_eV_per_atom_in_ranges_from_the_fermi_level": {"−1.5 to 0 eV": 0.54, "−0.3 to 0 eV": 0.47, "0 to 0.3 eV": 0.34, "0 to 1.5 eV": 0.35}, "shares_at_the_fermi_level_percent": {"Ti 3d": 70, "Ga 4p": 18, "Al 3p": 6, "Ga 4s": 2, "the rest": 5}, "states_at_the_fermi_level_per_eV_per_atom_of_its_element": {"Ti 3d": 1.0, "Ga 4s": 0.011, "Ga 4p": 0.13, "Al 3p": 0.089}}, "structure": {"cell": {"a": 3.795, "c": 8.51}, "sites": [["Ti", "2a", 0, 0, 0], ["Ga", "4d", 0, 0.5, 0.25], ["Al", "2b", 0, 0, 0.5]], "relaxed_in": "r²SCAN", "starting_structure": "a calculated one from the Open Quantum Materials Database"}, "ground_state": {"method": "r²SCAN", "program": "our DFT code", "energy_above_hull_meV_per_atom": 48, "magnetic_order": "none"}, "notes_on_the_results": {"notes": ["Within 1.5 eV of the Fermi level the density of states, per eV and atom and averaged over about 0.1 eV, is highest (0.98) at the upper end of that range. Within 1.5 eV of the Fermi level it is lowest (0.17) at +0.95 eV.", "The remaining notes are on the crystal's structure and ground state.", "The crystal lies 48 meV per atom above another structure of this formula, one from OQMD in space group I-4m2."]}, "run_times": {"this_property": ["Our DFT code, r²SCAN single point with density of states (4 atoms, 10×10×10 k-mesh, 19×19×19 k-mesh for the density of states): 29 s on 4 vCPUs (Intel Xeon)."]}}